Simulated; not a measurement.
{"formula": "BaNbSbO6", "space_group": "P-31c", "property": "electronic permittivity and Born charges", "method": {"name": "HSE06 perturbation theory, with the ions held, on the structure from r²SCAN", "program": "dft", "known_error": "In our tests of HSE06 on 19 crystals without moments, the electronic permittivity was typically 2% from the measured one, and at worst 35% too low."}, "notes": ["The indices and the reflectance, at normal incidence, hold well below the gap and above the vibrations, and the polarisability is by Clausius and Mossotti's relation. A single permittivity is a mean over directions, and the single index and the reflectance follow from the mean electronic permittivity. The principal indices are listed lowest first, and the birefringence is their spread.", "Tensors have x along a and y in the plane of a and b, and a Born tensor is that of the atom at its site's listed position, with a row for each direction of the field.", "The structure's stability wasn't tested in HSE06.", "The values leave out spin–orbit coupling.", "The remaining notes are on the crystal's structure and ground state.", "In a wide-gap oxide of Ti, V, Nb, Ta, Mo or W, the gap in r²SCAN is typically 0 to 15% below the measured edge of absorption, by our tests."], "values": {"electronic_permittivity": 3.51, "refractive_index": 1.87, "principal_refractive_indices": [1.717, 1.946, 1.946], "birefringence": 0.228, "reflectance_below_the_gap": 0.092, "electronic_polarisability_Å3_per_formula_unit": 15.5, "electronic_permittivity_tensor": [[3.79, 0, 0], [0, 3.79, 0], [0, 0, 2.95]], "born_charges_e": [{"site": "Ba", "mean": 2.86, "tensor": [[2.57, 0.11, 0], [-0.11, 2.57, 0], [0, 0, 3.44]]}, {"site": "Nb", "mean": 5.74, "tensor": [[6.67, 0, 0], [0, 6.67, 0], [0, 0, 3.88]]}, {"site": "Sb", "mean": 4.53, "tensor": [[5.55, 0, 0], [0, 5.55, 0], [0, 0, 2.49]]}, {"site": "O", "mean": -2.19, "tensor": [[-3.18, -0.61, 0.66], [-0.51, -1.75, -0.22], [0.56, -0.31, -1.64]]}]}, "structure": {"cell": {"a": 5.368, "c": 11.401}, "sites": [["Ba", "2b", 0, 0, 0], ["Nb", "2c", "1/3", "2/3", 0.25], ["Sb", "2d", "2/3", "1/3", 0.25], ["O", "12i", 0.0012, 0.393, 0.6523]], "relaxed_in": "r²SCAN", "starting_structure": "a calculated one from the Alexandria database"}, "ground_state": {"method": "r²SCAN", "program": "dft", "energy_above_hull_meV_per_atom": 47, "magnetic_order": "none"}, "run_times": {"this_property": ["HSE06 single point (18 atoms, 12 k-points): 8 s on 16 vCPUs (AMD EPYC).", "HSE06 DFPT permittivity and Born charges with their ground state (18 atoms, 12 k-points, further k-points of its own for the field's response): 2.1 min on 16 vCPUs (Intel Xeon).", "Together these used 35 vCPU-minutes."]}}